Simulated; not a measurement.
{"formula": "Nb4Rh3Pt2", "space_group": "C2/m", "property": "relaxed structure and formation energy", "method": {"name": "r²SCAN", "program": "dft", "known_error": "On alloys and other crystals with few anions or none in our tests, it missed measured formation enthalpies by 0.05 eV per atom and volumes by 1.5% on average. Its competing phases and elements may have used any of our builds. Put on one zero, their energies agreed within 0.13 meV per atom in nine of ten, but about one magnetic run in fifty ended in another state."}, "notes": ["A learned potential took the relaxation's first steps, and DFT finished it. No distortion of lower symmetry was looked for, except any that an order of spins or orbitals brings, so the crystal may be unstable against one.", "The values with spin–orbit coupling rest on a further run, with no atom moved. All the others leave it out.", "The hull is built from a list of measured and predicted phases of these elements, in the same method. Most of those were relaxed by a learned potential and then loosely by DFT, which in a few left the potential's cell as it was.", "In our tests the cohesive energies of 22 transition metals missed by 0.4 eV per atom on average, and a compound carries its elements' errors in proportion.", "The states at the Fermi level are averaged over about 0.1 eV.", "A label such as Nb1 counts that element's sites, in the structure's order.", "The formation energy is relative to bcc Nb, fcc Rh and fcc Pt.", "Our list of phases has no other structure of this formula, so none was compared."], "values": {"formation_energy_eV_per_atom": -0.547, "energy_above_hull_meV_per_atom": 67, "cohesive_energy_eV_per_atom": 6.48, "band_gap_eV": 0.0, "states_at_fermi_level_per_eV_per_atom": 0.82, "unenhanced_sommerfeld_coefficient_mJ_per_K2_per_mol_of_atoms": 1.94, "density_g_per_cm3": 12.57, "volume_Å3_per_atom": 15.71, "magnetic_order": "none", "formation_energy_with_spin_orbit_eV_per_atom": -0.546, "band_gap_with_spin_orbit_eV": 0.0, "states_at_fermi_level_with_spin_orbit_per_eV_per_atom": 0.82, "dimensions_of_bonding": 3, "is_polar": false, "nearest_neighbours_Å": {"Nb–Rh": 2.72, "Nb–Pt": 2.75, "Nb–Nb": 2.76}, "neighbours": {"Nb1": "6 Rh at 2.72 to 2.88 Å, 3 Pt (2 at 2.75 and 1 at 2.94 Å) and 3 Nb (1 at 2.86 and 2 at 2.89 Å) [cuboctahedron]", "Nb2": "4 Nb (2 at 2.76 and 2 at 2.89 Å), 4 Pt (1 at 2.78, 2 at 2.81 and 1 at 2.85 Å) and 4 Rh (2 at 2.80, 1 at 2.81 and 1 at 2.85 Å) [cuboctahedron]", "Rh1": "8 Nb (4 at 2.80 and 4 at 2.81 Å) and 4 Pt at 2.81 Å [cuboctahedron]", "Rh2": "6 Nb at 2.72 to 2.88 Å, 3 Rh (1 at 2.77 and 2 at 2.83 Å) and 3 Pt (2 at 2.81 and 1 at 2.82 Å) [cuboctahedron]", "Pt": "7 Nb at 2.75 to 2.94 Å and 5 Rh (4 at 2.81 and 1 at 2.82 Å) [cuboctahedron]"}, "shortest_distances_of_other_pairs_Å": {"Pt–Pt": 3.95}, "lowest_mixture_of_other_formulas": [{"formula": "Nb2RhPt", "space_group": "P4/mmm", "share_of_atoms": 0.667, "formation_energy_eV_per_atom": -0.609, "structure_is_from": "Alexandria"}, {"formula": "NbRh3", "space_group": "P6_3/mmc", "share_of_atoms": 0.222, "formation_energy_eV_per_atom": -0.582, "structure_is_from": "the Materials Project"}, {"formula": "NbPt", "space_group": "P4/mmm", "share_of_atoms": 0.111, "formation_energy_eV_per_atom": -0.71, "structure_is_by_analogy": true}], "energy_above_that_mixture_meV_per_atom": 67}, "structure": {"cell": {"a": 8.95, "b": 3.949, "c": 8.453, "beta": 108.78}, "sites": [["Nb", "4i", 0.0156, 0, 0.337], ["Nb", "4i", 0.3317, 0, 0.107], ["Rh", "2a", 0, 0, 0], ["Rh", "4i", 0.3364, 0, 0.4459], ["Pt", "4i", 0.3317, 0, 0.778]], "relaxed_in": "r²SCAN", "before_relaxation": {"source": "a calculated one from the Alexandria database", "space_group": "C2/m", "cell": {"a": 9.01, "b": 3.992, "c": 8.505, "beta": 108.77}, "sites": [["Nb", "4i", 0.0151, 0, 0.3368], ["Nb", "4i", 0.332, 0, 0.1079], ["Rh", "2a", 0, 0, 0], ["Rh", "4i", 0.3361, 0, 0.4446], ["Pt", "4i", 0.3321, 0, 0.7786]]}}, "notes_on_the_results": {"notes": ["No lower state came from starting with parallel or opposed spins."]}, "run_times": {"relaxation_and_ground_state": ["The learned potential PET-MAD, first guess at the structure, which DFT may not use (9 atoms): 17 s on 4 vCPUs (AMD EPYC).", "r²SCAN single point, 3 runs (9 atoms): from 10 s (240 k-points, light settings) to 12 s (72 k-points, spin-polarised) on 4 vCPUs (Intel Xeon), summing to 33 s.", "r²SCAN single point, 18 runs: from 8 s (9 atoms, 240 k-points, spin-polarised, light settings) to 35 s (18 atoms, 120 k-points, spin-polarised, light settings) on 16 vCPUs (Intel Xeon), summing to 4.4 min.", "r²SCAN relaxation, 2 runs (9 atoms): 15 s (288 k-points, 6 steps) and 20 s (675 k-points, 4 steps) on 16 vCPUs (Intel Xeon).", "r²SCAN single point with band energies (9 atoms, 320 k-points, bands at 432 k-points): 26 s on 16 vCPUs (Intel Xeon).", "r²SCAN single point with density of states (9 atoms, 144 k-points, 1,152-point k-mesh for the density of states): 22 s on 16 vCPUs (Intel Xeon).", "r²SCAN+SOC single point with density of states (9 atoms, 144 k-points, 1,152-point k-mesh for the density of states): 59 s on 16 vCPUs (Intel Xeon).", "Together these used 1.9 vCPU-hours."]}}